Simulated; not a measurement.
{"formula": "Ba2GaNbO6", "space_group": "Fm-3m", "property": "band gap under pressure", "method": {"name": "r²SCAN, from cells of slightly less and more volume with the shape and atoms relaxed, at 0 K", "program": "dft", "known_error": "In our tests of r²SCAN on nine mostly stiff crystals without moments, the gap's dE/d ln V was on average 1.0 eV from the measured one and its dE/dP 7 meV per GPa, though a soft crystal's error per GPa can be many times that."}, "notes": ["The remaining notes are on the crystal's structure and ground state.", "In a wide-gap oxide of Ti, V, Nb, Ta, Mo or W, the gap in r²SCAN is typically 0 to 15% below the measured edge of absorption, by our tests."], "structure": {"cell": {"a": 8.064}, "sites": [["Ba", "8c", 0.25, 0.25, 0.25], ["Ga", "4a", 0, 0, 0], ["Nb", "4b", 0.5, 0.5, 0.5], ["O", "24e", 0.2516, 0, 0]], "relaxed_in": "r²SCAN", "starting_structure": "a calculated one from the Alexandria database"}, "values": {"gap_slope_with_pressure_meV_per_GPa": 16.6, "gap_slope_with_log_volume_eV": -2.8, "least_direct_gap_slope_with_log_volume_eV": -2.66, "hydrostatic_bulk_modulus_GPa": 169}, "ground_state": {"method": "r²SCAN", "program": "dft", "energy_above_hull_meV_per_atom": 0, "band_gap_eV": 3.75, "magnetic_order": "none"}, "notes_on_the_results": {"notes": ["With 2% less and more volume (steps of 0.02 in ln V), and the shape and atoms relaxed, the pressure changes by +3.54 and −3.23 GPa, which is a bulk modulus of 169 GPa.", "The r²SCAN gap changes by +57 meV when squeezed and by −55 meV when stretched, so dE/d ln V is −2.80 eV and dE/dP is 16.6 meV per GPa.", "The least direct gap changes by +54 meV when squeezed and by −53 meV when stretched, so its dE/d ln V is −2.66 eV and its dE/dP is 15.7 meV per GPa."]}, "run_times": {"this_property": ["r²SCAN relaxation in a fixed cell, 3 runs (10 atoms, 7×7×7 k-mesh): from 10 s (2 steps) to 14 s (3 steps) on 4 vCPUs (AMD EPYC), summing to 37 s.", "r²SCAN single point with band energies, 3 runs (10 atoms, 4×4×4 k-mesh, bands at 24 k-points): 7 to 8 s each on 4 vCPUs (AMD EPYC), summing to 23 s.", "Together these used 4.0 vCPU-minutes."]}}